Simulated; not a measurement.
{"formula": "Ti3CuZn12", "space_group": "P4/mmm", "property": "magnetic moments under pressure", "method": {"name": "r²SCAN, from cells of slightly less and more volume with the shape and atoms relaxed, at 0 K", "program": "dft", "known_error": "In our tests of r²SCAN on three strongly magnetic metals, the net moment's fall with pressure was within 12% of the measured one in two of them, but three times too small in YFe₂, and in 29 crystals whose d ln m/d ln V was 1 or more, another meta-GGA found no magnetic order in half, and typically differed by a factor of two in the rest."}, "caution": "The crystal's structure or ground state is in some doubt; see the notes after the results.", "values": {"log_moment_slope_with_log_volume": 11.5, "hydrostatic_bulk_modulus_GPa": 112}, "structure": {"cell": {"a": 3.931, "c": 14.723}, "sites": [["Ti", "1a", 0, 0, 0], ["Ti", "2g", 0, 0, 0.2587], ["Cu", "1b", 0, 0, 0.5], ["Zn", "1c", 0.5, 0.5, 0], ["Zn", "1d", 0.5, 0.5, 0.5], ["Zn", "2h", 0.5, 0.5, 0.2594], ["Zn", "4i", 0, 0.5, 0.1292], ["Zn", "4i", 0, 0.5, 0.3852]], "relaxed_in": "r²SCAN", "starting_structure": "a calculated one from the Alexandria database"}, "ground_state": {"method": "r²SCAN", "program": "dft", "energy_above_hull_meV_per_atom": 13, "magnetic_order": "antiferromagnetic", "kind_of_order_is_decided_in_this_method": false}, "notes_on_the_results": {"notes": ["With 2% less and more volume (steps of 0.02 in ln V), and the shape and atoms relaxed, in the same magnetic order, the pressure changes by +2.35 and −2.13 GPa, which is a bulk modulus of 112 GPa. Each 1% of volume changes a by 0.34% and c by 0.33%.", "The integral of the spin density's size, which is 0.06 μB per atom, changes by −21.92% when squeezed and by +24.28% when stretched, so d ln m/d ln V is 11.55.", "The remaining notes are on the crystal's structure and ground state.", "The magnetic order is undecided, since the lowest states are too close to rank with confidence. Only some starts reach its moments, and DFT often gives such a metal moments that the real one lacks, so this one's may not be real."]}, "run_times": {"this_property": ["r²SCAN relaxation in a fixed cell, 7 runs (32 atoms, 243 k-points, spin-polarised): from 43 s (2 steps) to 4.9 min (3 steps) on 16 vCPUs, summing to 10 min."]}}